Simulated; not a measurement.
{"formula": "Li4FeRhO6", "space_group": "C2", "property": "relaxed structure and formation energy", "method": {"name": "r²SCAN+U (U = 2.5 eV on Fe)", "program": "dft", "known_error": "On oxides and halides with a U in our tests, it missed measured formation enthalpies by 0.03 eV per atom and volumes by 1% on average. Its competing phases and elements may have used any of our builds. Put on one zero, their energies agreed within 0.13 meV per atom in nine of ten, but about one magnetic run in fifty ended in another state."}, "notes": ["A learned potential took the relaxation's first steps, and DFT finished it. No distortion of lower symmetry was looked for, except any that an order of spins or orbitals brings, so the crystal may be unstable against one.", "The hull is built from a list of measured and predicted phases of these elements, in the same method. Most of those were relaxed by a learned potential and then loosely by DFT, which in a few left the potential's cell as it was.", "The energies of the metals with a U, and of O₂, F₂ and Cl₂, each have a shift that is fitted to measured formation enthalpies.", "A label such as Li1 counts that element's sites, in the structure's order.", "The formation energy is relative to bcc Li, Fe's fitted energy, fcc Rh and O₂'s fitted energy.", "Our list of phases has no other structure of this formula, so none was compared.", "The calculation leaves out spin–orbit coupling, which is strong on Rh, and can change or remove the moments, and with them the order and any gap.", "r²SCAN+U can choose the wrong magnetic order, or give one to a crystal that really has none."], "caution": "Some of these results are doubtful; see the notes after them.", "structure": {"cell": {"a": 5.061, "b": 8.757, "c": 5.037, "beta": 109.72}, "sites": [["Li", "2a", 0, 0, 0], ["Li", "2a", 0, 0.3226, 0], ["Li", "2a", 0, 0.6598, 0], ["Li", "2b", 0, 0.1613, 0.5], ["Fe", "2b", 0, 0.828, 0.5], ["Rh", "2b", 0, 0.4943, 0.5], ["O", "4c", 0.2285, 0.661, 0.734], ["O", "4c", 0.2484, 0.8362, 0.2693], ["O", "4c", 0.2471, 0.4868, 0.2691]], "relaxed_in": "r²SCAN+U (U = 2.5 eV on Fe)", "before_relaxation": {"source": "a calculated one from the Open Quantum Materials Database", "space_group": "C2", "cell": {"a": 5.039, "b": 8.717, "c": 5.016, "beta": 109.81}, "sites": [["Li", "2a", 0, 0, 0], ["Li", "2a", 0, 0.321, 0], ["Li", "2a", 0, 0.6604, 0], ["Li", "2b", 0, 0.1605, 0.5], ["Fe", "2b", 0, 0.8274, 0.5], ["Rh", "2b", 0, 0.4936, 0.5], ["O", "4c", 0.2333, 0.6618, 0.7378], ["O", "4c", 0.2457, 0.8332, 0.2652], ["O", "4c", 0.2492, 0.4867, 0.2644]]}}, "values": {"formation_energy_eV_per_atom": -1.769, "energy_above_hull_meV_per_atom": 5, "band_gap_eV": 0.0, "states_at_fermi_level_per_eV_per_atom": 0.14, "unenhanced_sommerfeld_coefficient_mJ_per_K2_per_mol_of_atoms": 0.34, "density_g_per_cm3": 4.47, "volume_Å3_per_atom": 8.76, "magnetic_order": "ferrimagnetic", "kind_of_order_is_decided_in_this_method": true, "net_moment_μB_per_formula_unit": 3.0, "dimensions_of_bonding": 3, "is_polar": true, "nearest_neighbours_Å": {"Rh–O": 1.97, "Fe–O": 1.98, "Li–O": 2.04}, "neighbours": {"Li1, Li2 and Li3": "6 O at 2.04 to 2.16 Å [LiO₆ octahedron, angles 85 to 96°]", "Li4": "6 O (4 at 2.08 and 2 at 2.09 Å) [LiO₆ octahedron, angles 85 to 95°]", "Fe": "6 O (4 at 1.98 and 2 at 1.99 Å) [FeO₆ octahedron, angles 85 to 92°]", "Rh": "6 O (2 at 1.97 and 4 at 1.98 Å) [RhO₆ octahedron, angles 85 to 92°]", "O1, O2 and O3": "1 Rh at 1.97 to 1.98 Å, 1 Fe at 1.98 to 1.99 Å and 4 Li at 2.04 to 2.16 Å"}, "shortest_distances_of_other_pairs_Å": {"Li–Li": 2.83, "Li–Rh": 2.91, "Li–Fe": 2.91, "Fe–Rh": 2.92}, "lowest_mixture_of_other_formulas": [{"formula": "Li3RhO4", "space_group": "C2/m", "share_of_atoms": 0.667, "formation_energy_eV_per_atom": -1.687, "structure_is_from": "OQMD"}, {"formula": "LiFeO2", "space_group": "I4_1/amd", "share_of_atoms": 0.333, "formation_energy_eV_per_atom": -1.949, "structure_is_from": "the Materials Project"}], "energy_above_that_mixture_meV_per_atom": 5}, "notes_on_the_results": {"notes": ["The states at the Fermi level are averaged over about 0.1 eV. Its bands overlap so little that this average may be what gives it most of them, so they and the Sommerfeld coefficient are only rough.", "Through their 6 O, Li1 to Li3 each share edges with 8 Li, 2 Fe and 2 Rh, and corners with 2 Li (Li–O–Li 174°), 2 Fe and 2 Rh. Through its 6 O, Li4 shares edges with 6 Li, 3 Fe and 3 Rh, and corners with 6 Li (Li–O–Li 174°). Through its 6 O, Fe shares edges with 9 Li and 3 Rh, and corners with 6 Li. Through its 6 O, Rh shares edges with 9 Li and 3 Fe, and corners with 6 Li.", "Occupations of the d shells' natural orbitals, out of 1 for each spin, with U = 2.5 eV on Fe: Fe, majority 1.00 × 3, 0.94 × 2 and minority 0.30 × 2, 0.11 × 3.", "The electrons with a U may settle in several states, and this is the lowest that a search found in this cell.", "It has no gap, as the valence and conduction bands overlap, by at least 0.05 eV.", "The crystal comes out as a metal with its U, which suits insulators: a U favours moments, and an order of charges or orbitals that would open a gap can be missed."]}, "run_times": {"relaxation_and_ground_state": ["The learned potential PET-OMat, first guess at the structure, which DFT may not use (12 atoms): 6 s on 4 vCPUs (Intel Xeon).", "r²SCAN+U single point, 11 runs (12 atoms): from 10 s (60 k-points, spin-polarised, light settings) to 67 s (100 k-points, spin-polarised) on 4 vCPUs (Intel Xeon), summing to 6.2 min.", "r²SCAN+U single point, 17 runs (spin-polarised): from 7 s (24 atoms, 147 k-points, light settings) to 56 s (24 atoms, 144 k-points, light settings) on 16 vCPUs, summing to 6.8 min.", "r²SCAN+U search for the lowest filling of the orbitals, 3 runs (12 atoms, 3×3×3 k-mesh, spin-polarised, light settings): 12 to 27 s each on 4 vCPUs (Intel Xeon), summing to 66 s.", "r²SCAN+U relaxation, 4 runs (spin-polarised): from 26 s (12 atoms, 448 k-points, 10 steps) to 48 s (24 atoms, 108 k-points, 8 steps) on 16 vCPUs, summing to 2.2 min.", "r²SCAN+U single point (12 atoms, 100 k-points, spin-polarised): 87 s on 4 vCPUs (Intel Xeon).", "r²SCAN+U single point with band energies, 5 runs (12 atoms, 864 k-points, spin-polarised): from 12 s (bands at 10 k-points) to 63 s (bands at 36 k-points) on 16 vCPUs, summing to 2.9 min.", "Together these used 3.8 vCPU-hours."]}}